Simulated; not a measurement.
{"molecule": "TaF(NH2)", "what": "How amidofluorotantalum ionises, takes up an electron and breaks into ions, in the gas", "formula": "H2FNTa", "ligands": {"NH2": "amido"}, "about": "Each species is calculated as one molecule in vacuum, in its lowest form found. Molecules are chosen to fill series, and some have never been made.", "series": ["The ions of MF(NH2), in the gas", "The ions of Ta(NH2)X, in the gas", "The ions of TaFX, in the gas", "The ions of TaFₙ(NH2), in the gas", "The ions of TaF₂₋ₙ(NH2)ₙ, in the gas", "Ions by the loss of F from MF(NH2), in the gas", "Ions by the loss of X from Ta(NH2)X, in the gas", "Ions by the loss of F from TaFX, in the gas", "Ions by the loss of F from TaFₙ(NH2), in the gas", "Ions by the loss of NH2 from MF(NH2), in the gas", "Ions by the loss of NH2 from Ta(NH2)X, in the gas", "Ions by the loss of X from TaFX, in the gas", "Ions by the loss of NH2 from TaFₙ(NH2), in the gas"], "method": {"program": "PySCF 2.15.1, with density fitting. Our own code converges most of its orbitals, by direct minimisation, moves the atoms, and does some of its sums in a faster order.", "structures": "Relaxed in ωB97X-D3(BJ) and def2-TZVP (def2-SVP on C and H past 12 atoms), with core potentials beyond Kr, and with diffuse s and p functions for an anion. Differences of its forces gave the harmonic vibrations. Hirshfeld's charges and spins rest on spherical, spin-restricted Hartree–Fock atoms in their ground configurations, with fractional fillings.", "search": "A neutral's shapes, conformers and spins were searched with the learned potential OrbMol-v2, and then with DFT. Each ion was relaxed in its likely spins, first in def2-SVP, from the neutral's structure, from forms that the potential proposed and, with up to 8 atoms, from stretched and bent ones. It's the lowest form that any start reached, even if its bonds changed. Other isomers weren't searched for, and may lie lower.", "energies": "Differences of single points on those structures, with all electrons and scalar relativity (X2C), in x2c-TZVPPall with diffuse s, p and d functions (on H, x2c-TZVPall with a diffuse s). Each electronic state is the lowest found in ωB97X-D3(BJ), and the other methods start from it. Open shells are unrestricted, and so is a singlet where that was found to lower it. The main method is ωB97M-V, whose VV10 term is added after convergence, and B2GP-PLYP is a double hybrid. Each species has the spin that is lowest in ωB97M-V, unless all three other functionals put another lower. PBE0, and r²SCAN more so, tend to spread a hole or an extra electron too widely, which makes such ions too stable. An anion counts only if it holds its electron, in ωB97M-V and at its own structure, since the energy of one that doesn't depends on the basis.", "CCSD(T)": "On BHandHLYP's determinant of the same state, in x2c-QZVPPall with diffuse s to f functions (on H, x2c-TZVPPall with diffuse s and p). The empty orbitals are cut to the natural ones with fillings over about 10⁻⁴, and MP2 adds the rest. The valence is correlated, with the outer core of groups 1 to 12 and the filled d shell of groups 13 and 14. It isn't extrapolated to a complete basis.", "shared_terms": "Every method's value includes the same spin–orbit shift, from two-component X2C with Boettger's screening, in a split-valence basis, with 30% exact and 70% non-collinear Slater exchange, whose spin part is scaled where a transition metal's spin would otherwise change. In tests that scaling itself lowered a state by up to 0.14 eV (2% of an ionisation energy), and which states had it isn't recorded. The shift can also miss much of a degenerate level's lowering, which matters most in small radicals of heavy metals. Adiabatic values and thresholds are for 0 K, with the same unscaled zero-point energies. Vertical ones have none. An affinity is positive where the anion lies below the neutral.", "neutrals_whose_search_was_refined_in_PBE0-D3(BJ)_in_dft": ["TaF", "NH2"]}, "checks_against_measurements": ["On 24 measured vertical ionisation energies of transition metals' compounds (d⁰ and d¹⁰ halides and oxides, metallocenes and two carbonyls), ωB97M-V is off by a mean of 0.22 eV (2.3%), which passes the limit of 5% that was set beforehand, as do its trends. It had no case like this one, so this counts as unchecked.", "On 23 measured adiabatic ionisation energies of transition metals' compounds (small oxides, carbonyls, Cp compounds and three monofluorides), ωB97M-V is off by a mean of 0.22 eV (2.9%), which passes the limit of 5% that was set beforehand, as do its trends. It had no case like this one, so this counts as unchecked.", "On 36 measured adiabatic electron affinities of transition metals' compounds (mostly oxides and carbonyls, with only two halides), ωB97M-V is off by a mean of 0.20 eV (9.8%), which passes the limit of 12% that was set beforehand, as do its trends. It had no case like this one, so this counts as unchecked.", "On 14 measured vertical detachment energies (two thirds of them of metal halides' closed-shell anions), ωB97M-V is off by a mean of 0.13 eV (2.7%), but that is too few to judge. It gave no value for 1 more. Its mean signed error is -2.0%, and its largest is 0.22 eV. Its differences between related molecules are 17% off, and 5 of the 5 that are clearly not zero have the right sign. The other methods' mean errors are PBE0-D3(BJ) 11.1% on 14, r²SCAN-D4 15.0% on 14, B2GP-PLYP-D3(BJ) 5.4% on 14, CCSD(T) 1.2% on 14.", "On 16 measured thresholds of dissociative ionisation (of halomethanes, three hydrides and three carbonyls), ωB97M-V is off by a mean of 0.25 eV (2.1%), which passes the limit of 3% that was set beforehand, as do its trends. It had no case like this one, so this counts as unchecked.", "Vertical affinities and the other thresholds have no check of their own."], "check_of_the_search": "120 of these molecules, of up to 25 atoms, were drawn at random and calculated again from other starts, with twice the search. Of 63 main-group ones, 59 kept their ionisation energies and adiabatic affinity within 0.05 eV (about 0.5% of an ionisation energy), and in 1 a value changed by over 0.2 eV or only one search found the ion. Of 57 with a transition metal, 54 kept their ionisation energies and adiabatic affinity within 0.05 eV (about 0.5% of an ionisation energy), and in none a value changed by over 0.2 eV or only one search found the ion.", "check_in_a_second_code": "Psi4 1.11 repeated ωB97M-V's single points for 56 small molecules drawn at random, from its own first guess and with no search for the electronic state. Of 99 adiabatic ionisation energies and affinities, 88 agree within 0.02 eV (about 0.2% of an ionisation energy, or 1% of an affinity), and 9 differ by over 0.1 eV. In 8 of those Psi4's total energies are the higher, as they would be if it stopped in a higher state. The median difference is 0.3 meV. ", "doubts": ["Some of these results are doubtful; see the notes after them."], "ionisation": {"vertical_ionisation_energy": {"eV": {"ωB97M-V": 7.52, "PBE0-D3(BJ)": 7.32, "r²SCAN-D4": 7.33, "B2GP-PLYP-D3(BJ)": 7.32, "CCSD(T)": 7.45}, "agreement": "They agree on its sign, and span 0.20 eV (3% of ωB97M-V's).", "of_which_eV": {"spin–orbit": 0.06}}, "adiabatic_ionisation_energy": {"eV": {"ωB97M-V": 7.33, "PBE0-D3(BJ)": 7.12, "r²SCAN-D4": 7.13, "B2GP-PLYP-D3(BJ)": 7.18, "CCSD(T)": 7.33}, "agreement": "They agree on its sign, and span 0.21 eV (3% of ωB97M-V's).", "of_which_eV": {"zero-point": 0.02, "spin–orbit": 0.1}}, "the_ion's_relaxation_from_the_neutral's_structure_in_ωB97M-V_eV": -0.25, "the_orbital_that_is_emptied_in_ωB97M-V": {"percent_on": {"Ta 6s": 62, "Ta 5d": 33}, "rms_radius_Å": 1.7, "without_that_electron_it_is_a": "triplet"}}, "attachment": {"vertical_electron_affinity": {"eV": {"ωB97M-V": 0.56, "PBE0-D3(BJ)": 0.62, "r²SCAN-D4": 0.45, "B2GP-PLYP-D3(BJ)": 0.58, "CCSD(T)": 0.65}, "agreement": "They agree on its sign, and span 0.20 eV (36% of ωB97M-V's).", "of_which_eV": {"spin–orbit": -0.16}}, "adiabatic_electron_affinity": {"eV": {"ωB97M-V": 0.7, "PBE0-D3(BJ)": 0.68, "r²SCAN-D4": 0.5, "B2GP-PLYP-D3(BJ)": 0.73, "CCSD(T)": 0.8}, "agreement": "They agree on its sign, and span 0.30 eV (43% of ωB97M-V's).", "of_which_eV": {"zero-point": 0.05, "spin–orbit": -0.18}}, "anion's_vertical_detachment_energy": {"eV": {"ωB97M-V": 1.16, "PBE0-D3(BJ)": 0.89, "r²SCAN-D4": 0.78, "B2GP-PLYP-D3(BJ)": 1.04, "CCSD(T)": 1.14}, "agreement": "They agree on its sign, and span 0.38 eV (33% of ωB97M-V's).", "of_which_eV": {"spin–orbit": 0.03}}, "the_ion's_relaxation_from_the_neutral's_structure_in_ωB97M-V_eV": -0.11, "the_extra_electron's_orbital_in_the_relaxed_anion_in_ωB97M-V": {"percent_on": {"Ta 6s": 68, "Ta 5d": 23, "beyond the free atoms' filled and partly filled shells": 7}, "rms_radius_Å": 2.4, "without_that_electron_it_is_a": "quartet"}}, "breaking": {"a_threshold_is": "The least energy that an electron has to bring, for two parts at rest in their lowest forms. An ion can appear later than that, since no barrier or rate of breaking is calculated, and attachment happens only at the molecule's resonances, which aren't calculated either. A negative threshold means that the step gives out energy. To break a bond into neutrals or an ion pair, an electron usually has to excite the molecule first, which can take several eV more than the energy given. Only the breaks that are listed were calculated, and another, such as one within a ligand or the loss of H2 or HX, may need less.", "breaks": [{"parts": [{"species": "Ta(NH2)", "name": "amidotantalum", "spins": {"Ta(NH2)": "triplet", "Ta(NH2)⁺": "quartet", "Ta(NH2)⁻": "quartet"}, "in_ωB97M-V_eV": {"adiabatic ionisation energy": 7.0, "adiabatic electron affinity": 0.16}}, {"species": "F", "name": "fluorine atom", "spins": {"F": "doublet", "F⁺": "triplet", "F⁻": "singlet"}, "in_ωB97M-V_eV": {"adiabatic ionisation energy": 17.43, "adiabatic electron affinity": 3.34}}], "thresholds": [{"bond dissociation energy at 0 K": "TaF(NH2) → Ta(NH2) + F", "eV": {"ωB97M-V": 6.55, "PBE0-D3(BJ)": 6.44, "r²SCAN-D4": 6.65, "B2GP-PLYP-D3(BJ)": 6.54, "CCSD(T)": 6.52}, "agreement": "They agree on its sign, and span 0.21 eV (3% of ωB97M-V's).", "of_which_eV": {"zero-point": -0.05, "spin–orbit": -0.1}}, {"dissociative ionisation": "e⁻ + TaF(NH2) → Ta(NH2)⁺ + F + 2 e⁻", "eV": {"ωB97M-V": 13.55, "PBE0-D3(BJ)": 13.2, "r²SCAN-D4": 13.43, "B2GP-PLYP-D3(BJ)": 13.42, "CCSD(T)": 13.52}, "agreement": "They agree on its sign, and span 0.35 eV (3% of ωB97M-V's).", "of_which_eV": {"zero-point": -0.05, "spin–orbit": 0.11}, "dissociation_energy_of_TaF(NH2)⁺_into_these_in_ωB97M-V_eV": 6.23}, {"dissociative ionisation": "e⁻ + TaF(NH2) → Ta(NH2) + F⁺ + 2 e⁻", "eV": {"ωB97M-V": 23.98, "PBE0-D3(BJ)": 23.87, "r²SCAN-D4": 24.17, "B2GP-PLYP-D3(BJ)": 23.91, "CCSD(T)": 23.85}, "agreement": "They agree on its sign, and span 0.32 eV (1% of ωB97M-V's).", "of_which_eV": {"zero-point": -0.05, "spin–orbit": -0.1}, "dissociation_energy_of_TaF(NH2)⁺_into_these_in_ωB97M-V_eV": 16.65}, {"dissociative attachment": "e⁻ + TaF(NH2) → Ta(NH2)⁻ + F", "eV": {"ωB97M-V": 6.38, "PBE0-D3(BJ)": 6.15, "r²SCAN-D4": 6.43, "B2GP-PLYP-D3(BJ)": 6.41, "CCSD(T)": 6.23}, "agreement": "They agree on its sign, and span 0.28 eV (4% of ωB97M-V's).", "of_which_eV": {"zero-point": -0.09, "spin–orbit": 0.16}, "dissociation_energy_of_TaF(NH2)⁻_into_these_in_ωB97M-V_eV": 7.09}, {"dissociative attachment": "e⁻ + TaF(NH2) → Ta(NH2) + F⁻", "eV": {"ωB97M-V": 3.21, "PBE0-D3(BJ)": 3.22, "r²SCAN-D4": 3.36, "B2GP-PLYP-D3(BJ)": 3.18, "CCSD(T)": 3.18}, "agreement": "They agree on its sign, and span 0.18 eV (6% of ωB97M-V's).", "of_which_eV": {"zero-point": -0.05, "spin–orbit": -0.1}, "dissociation_energy_of_TaF(NH2)⁻_into_these_in_ωB97M-V_eV": 3.91}, {"ion pair": "e⁻ + TaF(NH2) → Ta(NH2)⁺ + F⁻ + e⁻", "eV": {"ωB97M-V": 10.22, "PBE0-D3(BJ)": 9.98, "r²SCAN-D4": 10.14, "B2GP-PLYP-D3(BJ)": 10.07, "CCSD(T)": 10.18}, "agreement": "They agree on its sign, and span 0.24 eV (2% of ωB97M-V's).", "of_which_eV": {"zero-point": -0.05, "spin–orbit": 0.12}}]}, {"parts": [{"species": "TaF", "name": "tantalum monofluoride", "spins": {"TaF": "triplet", "TaF⁺": "quartet", "TaF⁻": "quartet"}, "in_ωB97M-V_eV": {"adiabatic ionisation energy": 7.74, "adiabatic electron affinity": 0.55}}, {"species": "NH2", "name": "amino radical", "spins": {"NH2": "doublet", "NH2⁺": "triplet", "NH2⁻": "singlet"}, "in_ωB97M-V_eV": {"adiabatic ionisation energy": 11.11, "adiabatic electron affinity": 0.67}}], "thresholds": [{"bond dissociation energy at 0 K": "TaF(NH2) → TaF + NH2", "eV": {"ωB97M-V": 4.49, "PBE0-D3(BJ)": 4.54, "r²SCAN-D4": 4.74, "B2GP-PLYP-D3(BJ)": 4.56, "CCSD(T)": 4.42}, "agreement": "They agree on its sign, and span 0.32 eV (7% of ωB97M-V's).", "of_which_eV": {"zero-point": -0.14, "spin–orbit": -0.01}}, {"dissociative ionisation": "e⁻ + TaF(NH2) → TaF⁺ + NH2 + 2 e⁻", "eV": {"ωB97M-V": 12.24, "PBE0-D3(BJ)": 11.99, "r²SCAN-D4": 12.07, "B2GP-PLYP-D3(BJ)": 12.14, "CCSD(T)": 12.13}, "agreement": "They agree on its sign, and span 0.25 eV (2% of ωB97M-V's).", "of_which_eV": {"zero-point": -0.13, "spin–orbit": 0.18}, "dissociation_energy_of_TaF(NH2)⁺_into_these_in_ωB97M-V_eV": 4.91}, {"dissociative ionisation": "e⁻ + TaF(NH2) → TaF + NH2⁺ + 2 e⁻", "eV": {"ωB97M-V": 15.6, "PBE0-D3(BJ)": 15.64, "r²SCAN-D4": 15.83, "B2GP-PLYP-D3(BJ)": 15.65, "CCSD(T)": 15.55}, "agreement": "They agree on its sign, and span 0.28 eV (2% of ωB97M-V's).", "of_which_eV": {"zero-point": -0.2, "spin–orbit": -0.01}, "dissociation_energy_of_TaF(NH2)⁺_into_these_in_ωB97M-V_eV": 8.27}, {"dissociative attachment": "e⁻ + TaF(NH2) → TaF⁻ + NH2", "eV": {"ωB97M-V": 3.94, "PBE0-D3(BJ)": 3.85, "r²SCAN-D4": 3.95, "B2GP-PLYP-D3(BJ)": 4.02, "CCSD(T)": 3.85}, "agreement": "They agree on its sign, and span 0.17 eV (4% of ωB97M-V's).", "of_which_eV": {"zero-point": -0.15, "spin–orbit": 0.13}, "dissociation_energy_of_TaF(NH2)⁻_into_these_in_ωB97M-V_eV": 4.64}, {"dissociative attachment": "e⁻ + TaF(NH2) → TaF + NH2⁻", "eV": {"ωB97M-V": 3.82, "PBE0-D3(BJ)": 4.0, "r²SCAN-D4": 4.21, "B2GP-PLYP-D3(BJ)": 3.92, "CCSD(T)": 3.7}, "agreement": "They agree on its sign, and span 0.51 eV (13% of ωB97M-V's).", "of_which_eV": {"zero-point": -0.15, "spin–orbit": -0.01}, "dissociation_energy_of_TaF(NH2)⁻_into_these_in_ωB97M-V_eV": 4.52}, {"ion pair": "e⁻ + TaF(NH2) → TaF⁺ + NH2⁻ + e⁻", "eV": {"ωB97M-V": 11.57, "PBE0-D3(BJ)": 11.45, "r²SCAN-D4": 11.54, "B2GP-PLYP-D3(BJ)": 11.49, "CCSD(T)": 11.41}, "agreement": "They agree on its sign, and span 0.16 eV (1% of ωB97M-V's).", "of_which_eV": {"zero-point": -0.14, "spin–orbit": 0.18}}]}], "notes": ["In ωB97M-V the lowest dissociative ionisation here is e⁻ + TaF(NH2) → TaF⁺ + NH2 + 2 e⁻, at 12.24 eV. It's the lowest in the other methods too.", "In ωB97M-V the lowest dissociative attachment here is e⁻ + TaF(NH2) → Ta(NH2) + F⁻, at 3.21 eV. It's the lowest in the other methods too."]}, "structures": [{"species": "TaF(NH2)", "spin": "doublet", "⟨S²⟩_in_ωB97M-V": 0.9, "spins_relaxed": ["doublet", "quartet"], "electronic_energies_of_other_low_spins_over_this_one_eV": {"quartet": {"ωB97M-V": 0.19, "PBE0-D3(BJ)": -0.08, "r²SCAN-D4": -0.01, "B2GP-PLYP-D3(BJ)": 0.06}}, "starts_relaxed": {"by the learned potential": 50, "by DFT": 10}, "in_ωB97X-D3(BJ)": {"parts": [{"part": "Ta", "count": 1, "Hirshfeld_charge_e": 0.34, "Hirshfeld_spin": 0.99}, {"part": "F", "count": 1, "distances_Å": {"Ta–F": 1.876}, "Hirshfeld_charge_e": -0.25, "Hirshfeld_spin": 0.01}, {"part": "NH2", "count": 1, "distances_Å": {"Ta–N": 1.948}, "Hirshfeld_charge_e": -0.1, "Hirshfeld_spin": 0.01}], "angles_degrees": {"F–Ta–N": [144]}, "zero_point_energy_eV": 0.704, "harmonic_wavenumbers_cm⁻¹": "120 207 408 551 661 717 1544 3481 3669", "atoms_Å": "Ta 0.000 0.000 0.000; F 1.559 -0.975 -0.375; N -1.839 -0.141 0.627; H -2.446 -0.896 0.907; H -2.335 0.746 0.723"}}, {"species": "TaF(NH2)⁺", "spin": "triplet", "⟨S²⟩_in_ωB97M-V": 2.01, "spins_relaxed": ["singlet", "triplet"], "electronic_energies_of_other_low_spins_over_this_one_eV": {"singlet": {"ωB97M-V": 0.07, "PBE0-D3(BJ)": 0.15, "r²SCAN-D4": 0.13, "B2GP-PLYP-D3(BJ)": 0.13, "note": "This is a mixture of spins (⟨S²⟩ is 0.85 in ωB97M-V), so the pure singlet's gap may differ much. It's probably about twice as large."}}, "starts_relaxed": {"by the learned potential": 40, "by DFT": 12}, "in_ωB97X-D3(BJ)": {"parts": [{"part": "Ta", "count": 1, "Hirshfeld_charge_e": 1.06, "Hirshfeld_spin": 1.95}, {"part": "F", "count": 1, "distances_Å": {"Ta–F": 1.823}, "Hirshfeld_charge_e": -0.14, "Hirshfeld_spin": 0.03}, {"part": "NH2", "count": 1, "distances_Å": {"Ta–N": 1.904}, "Hirshfeld_charge_e": 0.09, "Hirshfeld_spin": 0.03}], "angles_degrees": {"F–Ta–N": [121]}, "zero_point_energy_eV": 0.729, "harmonic_wavenumbers_cm⁻¹": "122 246 558 693 742 776 1557 3485 3580", "atoms_Å": "Ta 0.000 0.000 0.000; F 1.672 -0.010 0.728; N -1.534 0.401 1.054; H -2.451 -0.029 0.922; H -1.549 0.971 1.895"}}, {"species": "TaF(NH2)⁻", "spin": "triplet", "⟨S²⟩_in_ωB97M-V": 2.03, "spins_relaxed": ["singlet", "triplet", "quintet"], "electronic_energies_of_other_low_spins_over_this_one_eV": {"singlet": {"ωB97M-V": 0.33, "PBE0-D3(BJ)": 0.23, "r²SCAN-D4": -0.06, "B2GP-PLYP-D3(BJ)": 0.2, "note": "This is a mixture of spins (⟨S²⟩ is 1.00 in ωB97M-V), so the pure singlet's gap may differ much. It's probably about twice as large."}}, "starts_relaxed": {"by the learned potential": 60, "by DFT": 14}, "in_ωB97X-D3(BJ)": {"parts": [{"part": "Ta", "count": 1, "Hirshfeld_charge_e": -0.36, "Hirshfeld_spin": 2.0}, {"part": "F", "count": 1, "distances_Å": {"Ta–F": 1.938}, "Hirshfeld_charge_e": -0.33, "Hirshfeld_spin": 0.0}, {"part": "NH2", "count": 1, "distances_Å": {"Ta–N": 2.033}, "Hirshfeld_charge_e": -0.31, "Hirshfeld_spin": 0.0}], "angles_degrees": {"F–Ta–N": [167]}, "zero_point_energy_eV": 0.658, "harmonic_wavenumbers_cm⁻¹": "63 99 281 320 555 608 1513 3515 3661", "atoms_Å": "Ta 0.000 0.000 0.000; F 1.805 -0.532 -0.465; N -1.917 0.132 0.664; H -2.523 -0.505 1.159; H -2.414 1.000 0.479"}}], "notes_on_the_results": {"doubts": ["The methods disagree on the spin of TaF(NH2): the quartet is lower in PBE0-D3(BJ), by up to 0.08 eV. The relaxed TaF(NH2) is taken as the doublet in every method.", "In the reference determinant of B2GP-PLYP-D3(BJ), TaF(NH2) is a mixture of spins (⟨S²⟩ is 1.31, against 0.75 for a pure doublet), which makes B2GP-PLYP-D3(BJ) less sure.", "The singlet of TaF(NH2)⁺ lies too close to its triplet to be sure of its spin.", "The methods disagree on the spin of TaF(NH2)⁻: the singlet is lower in r²SCAN-D4, by up to 0.06 eV. The relaxed TaF(NH2)⁻ is taken as the triplet in every method.", "In the reference determinant of B2GP-PLYP-D3(BJ), Ta(NH2) is a mixture of spins (⟨S²⟩ is 2.20, against 2.00 for a pure triplet), which makes B2GP-PLYP-D3(BJ) less sure.", "The doublet of Ta(NH2)⁺ lies too close to its quartet to be sure of its spin.", "In the reference determinant of CCSD(T), TaF is a mixture of spins (⟨S²⟩ is 2.16, against 2.00 for a pure triplet), which makes CCSD(T) and B2GP-PLYP-D3(BJ) less sure.", "In the reference determinant of B2GP-PLYP-D3(BJ), TaF(NH2)⁻ at the neutral's structure is a mixture of spins (⟨S²⟩ is 2.20, against 2.00 for a pure triplet), which makes B2GP-PLYP-D3(BJ) less sure."]}, "run_times": ["search over shapes, conformers and spins, with the learned potential OrbMol-v2, 2 runs (4 to 5 atoms): 22 to 26 s each on 4 vCPUs (AMD EPYC).", "ωB97X-D3(BJ) relaxations of a neutral species, with its vibrations, and its single points in four functionals and with spin–orbit coupling, and its ions at that structure, its Hartree–Fock orbitals and its dipole in small fields, in PySCF, 5 runs (1 to 5 atoms): 14 to 766 s each on 4 vCPUs (AMD EPYC, Intel Xeon).", "CCSD(T) in a quadruple-zeta basis, in PySCF, 6 runs (5 atoms): 122 to 434 s each on 8 vCPUs (AMD EPYC).", "search over the ions' shapes, conformers and spins, with the learned potential OrbMol-v2, 3 runs (3 to 5 atoms): 13 to 35 s each on 4 vCPUs (AMD EPYC, Intel Xeon).", "ωB97X-D3(BJ) relaxations of a cation, with its vibrations, and its single points in four functionals and with spin–orbit coupling, in PySCF, 5 runs (1 to 5 atoms): 10 to 634 s each on 4 vCPUs (AMD EPYC, Intel Xeon).", "ωB97X-D3(BJ) relaxations of an anion, with its vibrations, and its single points in four functionals and with spin–orbit coupling, in PySCF, 5 runs (1 to 5 atoms): 13 to 660 s each on 4 vCPUs (AMD EPYC, Intel Xeon).", "CCSD(T) in a quadruple-zeta basis, in PySCF, 12 runs (1 to 4 atoms): 7 to 300 s each on 4 vCPUs (AMD EPYC, Intel Xeon)."]}